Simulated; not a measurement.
{"formula": "CaLa2As3", "space_group": "P-3m1", "property": "electric field gradients and quadrupole couplings", "method": {"name": "r²SCAN+rVV10", "program": "dft", "known_error": "In our tests on 74 crystals, 83 quadrupole couplings of various elements lay typically 10% from the measured ones, and within 25% four times in five, though small ones can be far off."}, "notes": ["The gradients are for atoms at rest. Vzz is the tensor's principal value of largest size. A coupling is the size of eQVzz/h, for the isotope's tabulated quadrupole moment Q (Stone, IAEA, INDC(NDS)-0833, 2021). A site's number counts its element's sites in the structure's order."], "caution": "Some of these results are doubtful; see the notes after them.", "values": {"sites": {"Ca": {"Vzz_1e21_V_per_m2": -0.11, "asymmetry": 0.0, "isotope": "43Ca", "quadrupole_coupling_size_MHz": 0.108, "highest_NQR_line_MHz": 0.023}, "La": {"Vzz_1e21_V_per_m2": 1.88, "asymmetry": 0.0, "isotope": "139La", "quadrupole_coupling_size_MHz": 9.36, "highest_NQR_line_MHz": 2.0}, "As1": {"Vzz_1e21_V_per_m2": 2.09, "asymmetry": 0.0, "Vzz_axis": "along c", "isotope": "75As", "quadrupole_coupling_size_MHz": 15.7, "highest_NQR_line_MHz": 7.87}, "As2": {"Vzz_1e21_V_per_m2": 1.12, "asymmetry": 0.0, "Vzz_axis": "along c", "isotope": "75As", "quadrupole_coupling_size_MHz": 8.39, "highest_NQR_line_MHz": 4.2}}}, "structure": {"cell": {"a": 4.351, "c": 10.478}, "sites": [["Ca", "1a", 0, 0, 0], ["La", "2d", "1/3", "2/3", 0.3255], ["As", "1b", 0, 0, 0.5], ["As", "2d", "1/3", "2/3", 0.8345]], "relaxed_in": "r²SCAN+rVV10", "starting_structure": "a calculated one from the Alexandria database"}, "ground_state": {"method": "r²SCAN+rVV10", "program": "dft", "energy_above_hull_meV_per_atom": 114, "magnetic_order": "none"}, "notes_on_the_results": {"notes": ["By Löwdin's projections, As1's p orbital along the axis of Vzz holds 1.27 electrons, and the two across it 1.31 each on average; As2's p orbital along the axis of Vzz holds 1.32 electrons, and the two across it 1.33 each on average. These counts move charge from anions to cations, so they compare only between sites with like neighbours, and to about 0.03 electron. In our tests an imbalance of under 0.2 electron followed the gradient poorly.", "At Ca and La, a coarser mesh of k-points may change the gradient by up to a quarter, or by 0.04 × 10²¹ V/m² where it is small."]}, "run_times": {"this_property": ["r²SCAN+rVV10 single point with electric field gradients, 2 runs (6 atoms): 14 s (1,125 k-points) and 28 s (2,888 k-points) on 16 vCPUs (Intel Xeon).", "r²SCAN+rVV10 single point (6 atoms, 576 k-points): 26 s on 4 vCPUs (Intel Xeon).", "Together these used 13 vCPU-minutes."]}}